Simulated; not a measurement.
{"formula": "Sr8Bi5Te", "space_group": "I-4", "property": "plasma frequency and Fermi velocity", "method": {"name": "r²SCAN+rVV10", "program": "The DFT code and BoltzTraP2 26.3.1", "known_error": "In our tests on 28 metals, its plasma frequencies missed the measured ones by 13% in the median and were mostly too high, most of all in the magnets Fe and FeSn, at 1.7 and 2.6 times the measured."}, "notes": ["BoltzTraP2 interpolated the bands from 75 irreducible k-points. The sums over the Fermi surface are at 300 K, without spin–orbit coupling. The plasma frequency is Drude's, unscreened. All electrons are taken to have one mean free path λ, which isn't calculated. Correlations that make electrons heavier are left out."], "caution": "The crystal's structure or ground state is in some doubt; see the notes after the results.", "structure": {"cell": {"a": 10.071, "c": 10.089}, "sites": [["Sr", "8g", 0.0711, 0.1774, 0.3016], ["Sr", "8g", 0.0743, 0.322, 0.944], ["Bi", "2a", 0, 0, 0], ["Bi", "8g", 0.1271, 0.2509, 0.6225], ["Te", "2c", 0, 0.5, 0.25]], "relaxed_in": "r²SCAN+rVV10", "starting_structure": "a calculated one from the Alexandria database"}, "values": {"plasma_frequency_eV": 1.43, "rms_fermi_velocity_1e5_m_per_s": 2.37, "resistivity_times_mean_free_path_1e-16_ohm_m2": 61.6}, "ground_state": {"method": "r²SCAN+rVV10", "program": "dft", "energy_above_hull_meV_per_atom": 11, "magnetic_order": "none"}, "notes_on_the_results": {"notes": ["On their own k-mesh, these sums have 0.51 states per eV and atom at the Fermi level.", "The resistivity times λ is 61.0 × 10⁻¹⁶ Ω m² in the ab plane and 62.8 along c, with a harmonic mean of 61.6.", "The remaining notes are on the crystal's structure and ground state.", "The ground state's Fermi level lies about 0.4 eV below a gap of about 1.4 eV, with 1 hole between them for every 14 atoms.", "Spin–orbit coupling takes the ground state's density of states at the Fermi level from 0.51 to 0.32 per eV per atom. So large a change may come from a sharp peak, and is then unreliable."]}, "run_times": {"this_property": ["r²SCAN+rVV10 single point with band energies, 3 runs (14 atoms, 96 k-points): from 17 s (bands at 32 k-points) to 75 s (bands at 320 k-points) on 16 vCPUs (AMD EPYC), summing to 2.0 min.", "BoltzTraP2, band interpolation and Boltzmann transport, 2 runs (14 atoms, 5 bands): 2 s (32 irreducible k-points) and 2 s (75 irreducible k-points) on 4 vCPUs (Intel Xeon).", "Together these used 33 vCPU-minutes."]}}